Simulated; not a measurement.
{"material": "Hf0.5Zr0.5O2 with Gd on 12.5% of the cation sites and compensating vacancies on 3.12% of the O sites, stress-free", "series": ["Hf0.5Zr0.5O2 with 4 X on cation sites and 2 anion vacancies, in a cell of 32 formula units, stress-free: the element X changes", "Hf0.5Zr0.5O2 with 2n Gd on cation sites and n anion vacancies, in a cell of 32 formula units, stress-free: the number n changes", "Fluorite oxides with 4 Gd on cation sites and 2 anion vacancies, in a cell of 32 formula units, stress-free: the host changes"], "method": "Plane-wave PAW DFT in our DFT code, with static nuclei, in a neutral periodic cell of 32 formula units, Hf14Zr14Gd4O62. Structures were searched with the learned potential PET-MAD, which also proposed the steps, and relaxed on r²SCAN+rVV10's forces at the k-point (¼, ¼, ¼). Values in r²SCAN, PBEsol and LDA are each relaxed again in that functional, on its own lattice, and HSE06's are single points on the r²SCAN+rVV10 structures. Energies, gaps and charges are taken on four k-points that include Γ, after a search for lower electronic states, which also tries spin in the main method, and in the others if the gap is narrow. A gap is between the last filled and the first empty level there, a defect's included. The smooth cutoff is centred at 570 eV, or 510 eV in HSE06. The cell's edges are free and its angles held. The polar phase's long axis is a, its polar and spacer layers alternate along b, and its polar axis is c. Space groups are those of the pure oxides. The starting state was tested for a plateau by relaxing its atoms further, towards 0.001 eV/Å, and then its cell if they moved, and any fall of over 0.5 meV per formula unit was kept. The reversed states and any minimum on a route weren't tested so. The cations are in one fixed quasi-random arrangement. The 4f shell of Gd is held in the core. Coordinations are Hoppe's effective ones, with their weighted bond lengths. The dopants' and vacancies' sites aren't searched again in the reversed state, so it can differ in energy. Uniform reversal is a climbing elastic band on which the rows of anions along c are held in step, as is the ions' net shift along a and b. The atoms are otherwise free. A barrier is its top over the starting state. That top wasn't tested for a second unstable direction, so a lower way may lie beside it. The polarisation is half the charge that a reversal moves along c, by Berry phases. Those phases, and the images' and the reversed state's energies, are at (¼, ¼, ¼). The steepest slope is the field along c at which the band's own path would run downhill throughout. Nothing is relaxed in a field, so it only estimates the intrinsic coercive field. Real films switch by nuclei and moving walls, at lower fields. The free path holds no atoms, and its barrier depends on the cell's size. It was searched with PET-MAD, on which its way between the saddles rests. The other methods have only the saddle that is highest in the main one.", "known_errors": ["The checks against measurements give mean differences, for r²SCAN+rVV10 unless another method is named. Our marks were set beforehand. A value's is in brackets, and changes between compositions or stresses have to be within 50% of their size, with 80% going the right way.", "The polarisation by the tetragonal route, against spontaneous ones inferred from Y-doped HfO2 films: 12% off on 3 values (mark 20%). This met our marks.", "That polarisation, against √3 times the remanent one of (111) HfO2 films with Ce, Y or Zr: 2.1 times as large on 5 values (mark 20%); the changes are 46% off; 2 of 2 go the right way. This missed our marks. A remanent value counts only the part of a film that is polar and switches.", "The steepest slope of a uniform reversal's energy against its polarisation, on the route where it's least, against the coercive fields along c of (111) HfO2 films with Ce, Y or Zr: 7.7 times as large on 5 values (mark 50%). This missed our marks. Films switch by nuclei and moving walls.", "Barriers have no measured values. Other dopants weren't checked, nor the effects of vacancies or strain.", "VASP's r²SCAN+rVV10 differs by 4% on 22 barriers (of 74 meV per formula unit on average).", "In undoped crystals, on 24 barriers (of 106 meV per formula unit on average), the differences from the RPA are 5% for r²SCAN+rVV10, 7% for r²SCAN, 5% for PBEsol, 9% for LDA and 12% for HSE06.", "The free path is searched twice, the second time harder, and the lower sound one is kept. ", "Our DFT code warns that the Berry phases' mesh is coarse, but 2×2×4 k-points changed 15 polarisations by 0.3% at most.", "Another quasi-random arrangement of the dopants changed 48 uniform barriers by 11% on average, and 37 meV per formula unit at most."], "doubts": ["Some of these results are doubtful; see the notes after them."], "starting_state": {"r²SCAN+rVV10": {"a_b_c_A": [5.267, 5.087, 5.137], "volume_per_cation_site_A3": 34.41, "by_element": {"Gd": {"coordination": 6.8, "bond_A": 2.32, "bader_charge_e": 2.21}, "Hf": {"coordination": 6.5, "bond_A": 2.122, "bader_charge_e": 2.72}, "Zr": {"coordination": 6.6, "bond_A": 2.143, "bader_charge_e": 2.68}, "O": {"coordination": 3.3, "bond_A": 2.146, "bader_charge_e": -1.36}}, "mean_anion_shifts_from_fluorite_A": {"tetragonal_along_a": 0.309, "polar_along_c": 0.238, "antipolar_along_c": 0.231}}, "gap_eV": {"r²SCAN+rVV10": 4.14, "HSE06": 5.27}}, "uniform_reversal": {"by the tetragonal structure": {"motion": "The threefold oxygens go back through their fluorite sites, and the same layers end polar.", "no_band_to_a_reversed_state": "In r²SCAN+rVV10 the reversed state relaxed to a structure nearer to the tetragonal phase. It ended 0.29 Å rms from the pure tetragonal phase, with 1 atom over 0.7 Å from its sites, and 17% of the way to the antipolar phase.", "r²SCAN+rVV10": {"tetragonal_minimum": "a distorted one, in which only 48% of the Hf and Zr that could have eight bonds keep them", "anions'_mean_travel_against_the_cations_A": 0.18, "effective_charge_of_an_anion_over_that_travel_e": -1.95, "images": {"charge_switched_uC_per_cm2": [0.0, 4.4, 9.2, 14.3, 20.6, 26.7, 31.6], "energy_meV_per_formula_unit": [0.0, 18.2, 23.9, 17.9, 5.5, -1.6], "largest_force_left_eV_per_A": 0.06}}, "top": {"r²SCAN+rVV10": {"a_b_c_A": [5.21, 5.112, 5.144], "volume_per_cation_site_A3": 34.25, "by_element": {"Gd": {"coordination": 7.0, "bond_A": 2.326, "bader_charge_e": 2.21}, "Hf": {"coordination": 6.4, "bond_A": 2.121, "bader_charge_e": 2.72}, "Zr": {"coordination": 6.5, "bond_A": 2.148, "bader_charge_e": 2.69}, "O": {"coordination": 3.3, "bond_A": 2.15, "bader_charge_e": -1.36}}, "mean_anion_shifts_from_fluorite_A": {"tetragonal_along_a": 0.237, "polar_along_c": 0.147, "antipolar_along_c": 0.113}}, "gap_eV": {"r²SCAN+rVV10": 4.28, "HSE06": 5.41}}}, "with the layers changing roles": {"motion": "The spacer layers turn polar as the polar ones turn into spacers. Halfway is the Pbcn structure, or the tetragonal one where the antipolar shift vanishes.", "no_band_to_a_reversed_state": "In r²SCAN+rVV10 the reversed state relaxed to a structure nearer to the tetragonal phase. It ended 0.29 Å rms from the pure tetragonal phase, with 1 atom over 0.7 Å from its sites, and 17% of the way to the antipolar phase."}, "across the cation planes": {"motion": "The threefold oxygens go on through a plane of cations, by the Pbcm structure. That moves charge the opposite way to the other two routes.", "barrier_meV_per_formula_unit": {"r²SCAN+rVV10": 163.7, "r²SCAN": 172.0, "PBEsol": 161.6, "HSE06": 189.2}, "polarisation_uC_per_cm2": {"r²SCAN+rVV10": 69.7, "r²SCAN": 70.1, "PBEsol": 69.9}, "steepest_slope_as_a_field_there_and_back_MV_per_cm": {"r²SCAN+rVV10": [20.4, 28.8], "r²SCAN": [21.4, 30.4], "PBEsol": [21.4, 28.0]}, "reversed_state's_energy_meV_per_formula_unit": {"r²SCAN+rVV10": 26.0, "r²SCAN": 26.4, "PBEsol": 24.1}, "r²SCAN+rVV10": {"anions'_mean_travel_against_the_cations_A": 0.77, "effective_charge_of_an_anion_over_that_travel_e": -2.01, "images": {"charge_switched_uC_per_cm2": [0.0, 6.9, 15.7, 26.2, 38.9, 52.9, 67.7, 88.7, 106.3, 117.1, 125.0, 132.4, 139.3], "energy_meV_per_formula_unit": [0.0, 7.4, 37.2, 82.7, 127.1, 156.1, 163.6, 149.7, 123.4, 108.8, 79.9, 36.1, 26.0], "largest_force_left_eV_per_A": 0.07}}, "top": {"r²SCAN+rVV10": {"a_b_c_A": [5.298, 5.024, 5.09], "volume_per_cation_site_A3": 33.87, "by_element": {"Gd": {"coordination": 6.6, "bond_A": 2.318, "bader_charge_e": 2.2}, "Hf": {"coordination": 6.0, "bond_A": 2.102, "bader_charge_e": 2.7}, "Zr": {"bond_A": 2.142, "bader_charge_e": 2.67}, "O": {"coordination": 3.1, "bond_A": 2.126, "bader_charge_e": -1.35}}, "mean_anion_shifts_from_fluorite_A": {"tetragonal_along_a": 0.345, "polar_along_c": 0.61, "antipolar_along_c": 0.609}}, "gap_eV": {"r²SCAN+rVV10": 3.7, "HSE06": 4.79}}}}, "lowest_free_path_found": {"search": "PET-MAD relaxed 2 paths, towards 1 reversed state. The one that was kept, by its r²SCAN+rVV10 top, began as the route across the cation planes, taken by single rows of oxygen. It has 12 high summits in PET-MAD, of which r²SCAN+rVV10 refined 2.", "barrier_meV_per_formula_unit": {"r²SCAN+rVV10": 63.1, "r²SCAN": 65.4, "PBEsol": 62.2, "LDA": 63.8, "HSE06": 70.1}, "r²SCAN+rVV10": {"barrier_eV_per_cell": 2.02, "barrier_over_the_lowest_uniform_one": 0.39, "rows_of_oxygen_at_the_top": {"under a fifth of the way": 1, "on their way": 2, "over four fifths of the way": 5}}, "top": {"r²SCAN+rVV10": {"a_b_c_A": [5.257, 5.083, 5.128], "volume_per_cation_site_A3": 34.26, "by_element": {"Gd": {"coordination": 6.9, "bond_A": 2.329, "bader_charge_e": 2.21}, "Hf": {"coordination": 6.6, "bond_A": 2.125, "bader_charge_e": 2.72}, "Zr": {"coordination": 6.4, "bond_A": 2.137, "bader_charge_e": 2.67}, "O": {"coordination": 3.3, "bond_A": 2.142, "bader_charge_e": -1.36}}, "mean_anion_shifts_from_fluorite_A": {"tetragonal_along_a": 0.242, "polar_along_c": 0.761, "antipolar_along_c": 0.766}}, "gap_eV": {"r²SCAN+rVV10": 3.85, "HSE06": 4.97}}}, "changes": {"from": "Hf0.5Zr0.5O2, stress-free", "the barrier to uniform reversal across the cation planes, in meV per formula unit": {"r²SCAN+rVV10": 15.5, "r²SCAN": 10.2, "PBEsol": 9.2, "HSE06": 7.7, "methods_agree_on_the_sign": "yes among these, but there is no value in LDA"}, "the barrier on the lowest free path found, in meV per formula unit": {"r²SCAN": 4.0, "methods_agree_on_the_sign": "yes"}, "the polarisation that reverses across the cation planes, in μC/cm²": {"r²SCAN+rVV10": 2.4, "r²SCAN": 1.6, "PBEsol": 2.9, "methods_agree_on_the_sign": "yes among these, but there is no value in LDA"}}, "r²SCAN+rVV10_structure_at_the_top_across_the_cation_planes": {"cell_A": [[10.596, 0.0, 0.0], [0.0, 10.048, 0.0], [0.0, 0.0, 10.18]], "fractional_positions": {"Gd": "0.0084 0.0063 0.9809; 0.2443 0.5044 0.2160; 0.5088 0.5099 0.4693; 0.4908 0.7471 0.7376", "Hf": "0.0180 0.0098 0.4864; 0.9817 0.2404 0.7304; 0.0168 0.5112 0.4960; 0.9885 0.7301 0.2296; 0.2527 0.2335 0.4688; 0.2454 0.7279 0.4773; 0.4866 0.2436 0.2212; 0.4900 0.2307 0.7315; 0.5135 0.5142 0.9802; 0.4910 0.7433 0.2120; 0.7337 0.0172 0.7038; 0.7642 0.2263 0.9697; 0.7774 0.2539 0.4712; 0.7654 0.7286 0.9710", "Zr": "0.9851 0.2390 0.2323; 0.0130 0.5092 0.9770; 0.9777 0.7430 0.7374; 0.2346 0.0088 0.2115; 0.2339 0.0120 0.7259; 0.2633 0.2392 0.9642; 0.2365 0.5097 0.7297; 0.2653 0.7481 0.9729; 0.5165 0.0132 0.9903; 0.5263 0.0312 0.4703; 0.7394 0.0063 0.2352; 0.7385 0.5137 0.2413; 0.7301 0.5086 0.7110; 0.7692 0.7426 0.4718", "O": "0.1341 0.1670 0.1064; 0.1259 0.1383 0.3526; 0.1231 0.1524 0.6022; 0.1254 0.1471 0.8454; 0.0496 0.4184 0.1963; 0.2042 0.4236 0.5124; 0.0559 0.4218 0.7152; 0.1878 0.4211 0.9724; 0.1210 0.6598 0.0964; 0.1210 0.6363 0.3558; 0.1191 0.6538 0.6070; 0.1245 0.6425 0.8497; 0.0594 0.9149 0.2152; 0.2174 0.9219 0.4927; 0.0553 0.9257 0.7061; 0.2070 0.9339 0.9896; 0.3773 0.1074 0.1027; 0.3765 0.0993 0.3497; 0.3785 0.1388 0.5935; 0.3827 0.0963 0.8533; 0.3534 0.3460 0.3328; 0.3200 0.3273 0.7693; 0.4231 0.3418 0.0431; 0.3831 0.6118 0.0953; 0.3812 0.6480 0.3515; 0.3621 0.6243 0.6002; 0.3760 0.5879 0.8546; 0.3156 0.8348 0.2057; 0.2945 0.8330 0.7668; 0.4585 0.8251 0.9804; 0.6270 0.1470 0.1054; 0.6257 0.1651 0.3544; 0.6290 0.1691 0.5933; 0.6231 0.1286 0.8491; 0.5665 0.4237 0.2485; 0.7085 0.4346 0.4824; 0.5489 0.4151 0.6981; 0.6702 0.3948 0.9651; 0.6285 0.6371 0.1005; 0.6305 0.6626 0.3464; 0.6327 0.6567 0.5959; 0.6325 0.6314 0.8552; 0.5552 0.9273 0.2577; 0.7004 0.9330 0.4688; 0.5427 0.9462 0.6601; 0.6941 0.9125 0.0114; 0.8680 0.1162 0.1107; 0.8811 0.0927 0.3570; 0.8783 0.1023 0.5981; 0.8607 0.0982 0.8416; 0.8097 0.3283 0.2638; 0.9611 0.3232 0.4738; 0.8065 0.3244 0.7073; 0.9348 0.3230 0.9534; 0.8712 0.6020 0.1011; 0.8838 0.5965 0.3561; 0.8773 0.6076 0.6022; 0.8698 0.5849 0.8454; 0.8152 0.8246 0.2437; 0.9516 0.8267 0.4779; 0.7920 0.8316 0.7317; 0.9420 0.8041 0.9440"}}, "notes_on_the_results": {"doubts": ["In LDA, the reversed state of the route across the cation planes relaxed to a structure nearer to the tetragonal phase. It ended 0.29 Å rms from the pure tetragonal phase, with 3 atoms over 0.7 Å from its sites, and 38% of the way to the polar phase."]}, "run_times": ["tighter r²SCAN+rVV10 relaxations of the phases in our DFT code, 12 runs (94 atoms): 106 to 264 s each on 8 vCPUs (Intel Xeon).", "one route's r²SCAN+rVV10 relaxations and elastic bands in our DFT code, with starts and steps from PET-MAD, 3 runs (94 atoms): 555 to 1,236 s each on 8 vCPUs (AMD EPYC).", "a search for paths with PET-MAD, and its r²SCAN+rVV10 saddles in our DFT code, 2 runs (94 atoms): 915 to 964 s each on 16 vCPUs (AMD EPYC).", "r²SCAN+rVV10 single points in our DFT code, with a search for lower electronic states and Bader charges (94 atoms): 932 s on 16 vCPUs (AMD EPYC).", "the phases, bands and saddle relaxed again in r²SCAN, in our DFT code, with steps from PET-MAD (94 atoms): 1,215 s on 8 vCPUs (AMD EPYC).", "tighter r²SCAN relaxations of the phases in our DFT code (94 atoms): 522 s on 8 vCPUs (Intel Xeon).", "r²SCAN single points in our DFT code, with a search for lower electronic states (94 atoms): 372 s on 16 vCPUs (AMD EPYC).", "the phases, bands and saddle relaxed again in PBEsol, in our DFT code, with steps from PET-MAD (94 atoms): 1,003 s on 8 vCPUs (AMD EPYC).", "tighter PBEsol relaxations of the phases in our DFT code (94 atoms): 391 s on 8 vCPUs (Intel Xeon).", "PBEsol single points in our DFT code, with a search for lower electronic states (94 atoms): 273 s on 16 vCPUs (AMD EPYC).", "the phases, bands and saddle relaxed again in LDA, in our DFT code, with steps from PET-MAD (94 atoms): 497 s on 8 vCPUs (AMD EPYC).", "tighter LDA relaxations of the phases in our DFT code (94 atoms): 176 s on 8 vCPUs (AMD EPYC).", "LDA single points in our DFT code, with a search for lower electronic states (94 atoms): 186 s on 16 vCPUs (AMD EPYC).", "HSE06 single points in our DFT code, with a search for lower electronic states (94 atoms): 62 s on one H200.", "r²SCAN+rVV10 single points in our DFT code, with a search for lower electronic states and Berry phases (94 atoms): 601 s on 16 vCPUs (AMD EPYC).", "r²SCAN single points in our DFT code, with a search for lower electronic states and Berry phases (94 atoms): 614 s on 16 vCPUs (AMD EPYC).", "PBEsol single points in our DFT code, with a search for lower electronic states and Berry phases (94 atoms): 293 s on 16 vCPUs (AMD EPYC).", "r²SCAN+rVV10 single points in our DFT code, with a search for lower electronic states, 2 runs (94 atoms): 149 to 197 s each on 16 vCPUs (AMD EPYC)."]}